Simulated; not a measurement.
{"material": "amorphous Ga₀.₈La₀.₂O₁.₅ on GaN", "family": "amorphous insulators on GaN and silicon carbide", "design": {"channel": "GaN", "host": "Ga", "guest": "La", "share": 0.2, "nitrogen": 0}, "what": "one periodic stack of amorphous Ga₀.₈La₀.₂O₁.₅ and GaN(0001), with two interfaces", "formula": "Ga160La10H18N120O84", "method": "Quenched from the melt with the learned potential PET-MAD, and partly relaxed in r²SCAN with the channel's inner planes held. The barriers use this stack's line-up, HSE06 edges for the channel, and dielectric-dependent PBE0 edges for the vibrating glass. The channel is two mirrored halves, whose backs are capped with hydrogen and face each other across a gap.", "check_against_measurements": {"summary": "Barriers for holes were compared with 18 photoemission values from three groups, mostly of simple oxides on GaN. A change of insulator within one group's values was 0.63 eV off, against 1.03 eV for predicting no change, but among the metal oxides alone it was hardly better than predicting no change. Barriers for electrons failed the same check (1.6 eV off, no better than no change), and oxynitrides, the interface's own dipole and the other properties are unchecked.", "properties": {"barrier for holes": {"bar": "missed, with an error in a change of 0.63 eV, where 0.5 was allowed and predicting no change gives 1.03", "least_change_taken_as_resolved": "0.65 eV"}}, "failed": {"barrier for electrons": "an error in a change of 1.63 eV, against a bar of 0.50 and 1.60 for predicting no change"}}, "known_limit": "Against 12 measured cases on GaN and SiC, ten of this method's conduction edges were within about 0.8 eV, as often high as low. MgO's was about 3 eV too low, and that of an oxide of Al and Ti 1.5 eV too high. So a change in the barrier for electrons between insulators was no better than predicting none.", "caveats": ["By our own rule, a cell is partly crystallised if its cations' strongest Bragg peak is over half a perfect crystal's. Glassy ones have 0.15 to 0.4 of it, and some lie between.", "The hybrid's gaps of these glasses can miss those of real films by about 2 eV either way. Silica's is 9.9 eV against a measured 8.9 (Afanas'ev and Stesmans, 2000), and MgO's barriers on GaN are 2.3 eV for holes and 0.1 for electrons, against a measured 1.2 and 2.8 (Supardan and colleagues, 2019)."], "against_photoemission": "This very pair wasn't compared. In the check's Ga₂O₃ on GaN, the insulator's conduction edge over the channel's valence edge is 0.38 eV below one group's measured value, and the barrier for holes is within 0.1 eV of one group's measured value. This design may miss by another amount.", "quench_ps": 13.8, "partly_crystallised": false, "strongest_bragg_peak_of_the_cations": 0.198, "barriers_ev": {"electrons": 0.955, "holes": 0.945}, "r2scan_gap_at_one_k_point_ev": 2.18, "largest_force_left_ev_angstrom": 0.062, "structure_from_learned_potential": {"lattice_angstrom": [[9.567, 5.524, 0.0], [-9.567, 5.524, 0.0], [0.0, 0.0, 48.267]], "sites_fractional": [["Ga", 0.9964, 0.4982, 0.5804], ["Ga", 0.1667, 0.8309, 0.5806], ["Ga", 0.9982, 0.9966, 0.5792], ["Ga", 0.1627, 0.3274, 0.582], ["Ga", 0.3312, 0.6635, 0.581], ["Ga", 0.3318, 0.1692, 0.5828], ["Ga", 0.5027, 0.5006, 0.5794], ["Ga", 0.6642, 0.8321, 0.5808], ["Ga", 0.5001, 0.9982, 0.5823], ["Ga", 0.6643, 0.3285, 0.5814], ["Ga", 0.8312, 0.6643, 0.5786], ["Ga", 0.8312, 0.1622, 0.58], ["N", 0.1643, 0.6627, 0.5679], ["N", 0.3341, 0.0016, 0.5694], ["N", 0.1655, 0.1643, 0.5677], ["N", 0.3306, 0.495, 0.5684], ["N", 0.4968, 0.8321, 0.5677], ["N", 0.5005, 0.332, 0.568], ["N", 0.667, 0.6684, 0.567], ["N", 0.8309, 0.9967, 0.5673], ["N", 0.6649, 0.1639, 0.568], ["N", 0.8291, 0.4951, 0.5675], ["N", 0.0002, 0.8301, 0.5667], ["N", 0.9978, 0.3317, 0.568], ["Ga", 0.1665, 0.6662, 0.5274], ["Ga", 0.334, 0.0008, 0.5283], ["Ga", 0.1673, 0.1669, 0.5275], ["Ga", 0.3325, 0.4991, 0.5277], ["Ga", 0.4996, 0.8336, 0.5276], ["Ga", 0.5, 0.3327, 0.5276], ["Ga", 0.6667, 0.6674, 0.5269], ["Ga", 0.8328, 0.9994, 0.5271], ["Ga", 0.6662, 0.1662, 0.5276], ["Ga", 0.8326, 0.4988, 0.5272], ["Ga", 0.0005, 0.8331, 0.5269], ["Ga", 0.0001, 0.3332, 0.5276], ["N", 0.0, 0.5, 0.5142], ["N", 0.1667, 0.8333, 0.5142], ["N", 0.0, 0.0, 0.5142], ["N", 0.1667, 0.3333, 0.5142], ["N", 0.3333, 0.6667, 0.5142], ["N", 0.3333, 0.1667, 0.5142], ["N", 0.5, 0.5, 0.5142], ["N", 0.6667, 0.8333, 0.5142], ["N", 0.5, 0.0, 0.5142], ["N", 0.6667, 0.3333, 0.5142], ["N", 0.8333, 0.6667, 0.5142], ["N", 0.8333, 0.1667, 0.5142], ["Ga", 0.0, 0.5, 0.4737], ["Ga", 0.1667, 0.8333, 0.4737], ["Ga", 0.0, 0.0, 0.4737], ["Ga", 0.1667, 0.3333, 0.4737], ["Ga", 0.3333, 0.6667, 0.4737], ["Ga", 0.3333, 0.1667, 0.4737], ["Ga", 0.5, 0.5, 0.4737], ["Ga", 0.6667, 0.8333, 0.4737], ["Ga", 0.5, 0.0, 0.4737], ["Ga", 0.6667, 0.3333, 0.4737], ["Ga", 0.8333, 0.6667, 0.4737], ["Ga", 0.8333, 0.1667, 0.4737], ["N", 0.1667, 0.6667, 0.4604], ["N", 0.3333, 1.0, 0.4604], ["N", 0.1667, 0.1667, 0.4604], ["N", 0.3333, 0.5, 0.4604], ["N", 0.5, 0.8333, 0.4604], ["N", 0.5, 0.3333, 0.4604], ["N", 0.6667, 0.6667, 0.4604], ["N", 0.8333, 1.0, 0.4604], ["N", 0.6667, 0.1667, 0.4604], ["N", 0.8333, 0.5, 0.4604], ["N", 0.0, 0.8333, 0.4604], ["N", 1.0, 0.3333, 0.4604], ["Ga", 0.1667, 0.6667, 0.4199], ["Ga", 0.3333, 1.0, 0.4199], ["Ga", 0.1667, 0.1667, 0.4199], ["Ga", 0.3333, 0.5, 0.4199], ["Ga", 0.5, 0.8333, 0.4199], ["Ga", 0.5, 0.3333, 0.4199], ["Ga", 0.6667, 0.6667, 0.4199], ["Ga", 0.8333, 1.0, 0.4199], ["Ga", 0.6667, 0.1667, 0.4199], ["Ga", 0.8333, 0.5, 0.4199], ["Ga", 0.0, 0.8333, 0.4199], ["Ga", 1.0, 0.3333, 0.4199], ["N", 0.0, 0.5, 0.4066], ["N", 0.1667, 0.8333, 0.4066], ["N", 0.0, 0.0, 0.4066], ["N", 0.1667, 0.3333, 0.4066], ["N", 0.3333, 0.6667, 0.4066], ["N", 0.3333, 0.1667, 0.4066], ["N", 0.5, 0.5, 0.4066], ["N", 0.6667, 0.8333, 0.4066], ["N", 0.5, 0.0, 0.4066], ["N", 0.6667, 0.3333, 0.4066], ["N", 0.8333, 0.6667, 0.4066], ["N", 0.8333, 0.1667, 0.4066], ["Ga", 0.0, 0.5, 0.3661], ["Ga", 0.1667, 0.8333, 0.3661], ["Ga", 0.0, 0.0, 0.3661], ["Ga", 0.1667, 0.3333, 0.3661], ["Ga", 0.3333, 0.6667, 0.3661], ["Ga", 0.3333, 0.1667, 0.3661], ["Ga", 0.5, 0.5, 0.3661], ["Ga", 0.6667, 0.8333, 0.3661], ["Ga", 0.5, 0.0, 0.3661], ["Ga", 0.6667, 0.3333, 0.3661], ["Ga", 0.8333, 0.6667, 0.3661], ["Ga", 0.8333, 0.1667, 0.3661], ["N", 0.1667, 0.6667, 0.3528], ["N", 0.3333, 1.0, 0.3528], ["N", 0.1667, 0.1667, 0.3528], ["N", 0.3333, 0.5, 0.3528], ["N", 0.5, 0.8333, 0.3528], ["N", 0.5, 0.3333, 0.3528], ["N", 0.6667, 0.6667, 0.3528], ["N", 0.8333, 1.0, 0.3528], ["N", 0.6667, 0.1667, 0.3528], ["N", 0.8333, 0.5, 0.3528], ["N", 0.0, 0.8333, 0.3528], ["N", 1.0, 0.3333, 0.3528], ["H", 0.3333, 1.0, 0.3317], ["H", 0.1667, 0.1667, 0.3317], ["H", 0.3333, 0.5, 0.3317], ["H", 0.5, 0.8333, 0.3317], ["H", 0.6667, 0.6667, 0.3317], ["H", 0.6667, 0.1667, 0.3317], ["H", 0.8333, 0.5, 0.3317], ["H", 0.0, 0.8333, 0.3317], ["H", 1.0, 0.3333, 0.3317], ["Ga", 0.0038, 0.4976, 0.0031], ["Ga", 0.1715, 0.8324, 0.0012], ["Ga", 0.0031, 0.9989, 1.0], ["Ga", 0.1716, 0.332, 0.0014], ["Ga", 0.3382, 0.6632, 0.0018], ["Ga", 0.3385, 0.1626, 0.9996], ["Ga", 0.5024, 0.495, 0.0], ["Ga", 0.6703, 0.831, 0.0015], ["Ga", 0.5005, 0.9972, 0.9973], ["Ga", 0.6704, 0.3321, 0.0017], ["Ga", 0.8368, 0.6651, 0.0001], ["Ga", 0.8343, 0.1625, 0.0009], ["N", 0.1711, 0.6644, 0.0143], ["N", 0.3382, 0.9979, 0.0135], ["N", 0.1721, 0.1648, 0.013], ["N", 0.338, 0.4969, 0.0139], ["N", 0.5019, 0.8327, 0.0131], ["N", 0.5029, 0.3311, 0.0137], ["N", 0.6681, 0.6614, 0.013], ["N", 0.8374, 0.9988, 0.0144], ["N", 0.6672, 0.1631, 0.0126], ["N", 0.8368, 0.4992, 0.0142], ["N", 0.0029, 0.8322, 0.0129], ["N", 0.0021, 0.3291, 0.0136], ["Ga", 0.1676, 0.667, 0.0545], ["Ga", 0.3348, 0.0001, 0.0537], ["Ga", 0.1676, 0.1659, 0.0536], ["Ga", 0.3342, 0.4997, 0.0543], ["Ga", 0.5004, 0.8343, 0.0536], ["Ga", 0.4999, 0.333, 0.0539], ["Ga", 0.6667, 0.6657, 0.0537], ["Ga", 0.8343, 0.0, 0.0542], ["Ga", 0.6661, 0.1654, 0.0535], ["Ga", 0.8334, 0.5002, 0.0544], ["Ga", 0.0004, 0.8334, 0.0537], ["Ga", 0.0, 0.3322, 0.0543], ["N", 0.0, 0.5, 0.0671], ["N", 0.1667, 0.8333, 0.0671], ["N", 0.0, 0.0, 0.0671], ["N", 0.1667, 0.3333, 0.0671], ["N", 0.3333, 0.6667, 0.0671], ["N", 0.3333, 0.1667, 0.0671], ["N", 0.5, 0.5, 0.0671], ["N", 0.6667, 0.8333, 0.0671], ["N", 0.5, 0.0, 0.0671], ["N", 0.6667, 0.3333, 0.0671], ["N", 0.8333, 0.6667, 0.0671], ["N", 0.8333, 0.1667, 0.0671], ["Ga", 0.0, 0.5, 0.1076], ["Ga", 0.1667, 0.8333, 0.1076], ["Ga", 0.0, 0.0, 0.1076], ["Ga", 0.1667, 0.3333, 0.1076], ["Ga", 0.3333, 0.6667, 0.1076], ["Ga", 0.3333, 0.1667, 0.1076], ["Ga", 0.5, 0.5, 0.1076], ["Ga", 0.6667, 0.8333, 0.1076], ["Ga", 0.5, 0.0, 0.1076], ["Ga", 0.6667, 0.3333, 0.1076], ["Ga", 0.8333, 0.6667, 0.1076], ["Ga", 0.8333, 0.1667, 0.1076], ["N", 0.1667, 0.6667, 0.1209], ["N", 0.3333, 1.0, 0.1209], ["N", 0.1667, 0.1667, 0.1209], ["N", 0.3333, 0.5, 0.1209], ["N", 0.5, 0.8333, 0.1209], ["N", 0.5, 0.3333, 0.1209], ["N", 0.6667, 0.6667, 0.1209], ["N", 0.8333, 1.0, 0.1209], ["N", 0.6667, 0.1667, 0.1209], ["N", 0.8333, 0.5, 0.1209], ["N", 0.0, 0.8333, 0.1209], ["N", 1.0, 0.3333, 0.1209], ["Ga", 0.1667, 0.6667, 0.1614], ["Ga", 0.3333, 1.0, 0.1614], ["Ga", 0.1667, 0.1667, 0.1614], ["Ga", 0.3333, 0.5, 0.1614], ["Ga", 0.5, 0.8333, 0.1614], ["Ga", 0.5, 0.3333, 0.1614], ["Ga", 0.6667, 0.6667, 0.1614], ["Ga", 0.8333, 1.0, 0.1614], ["Ga", 0.6667, 0.1667, 0.1614], ["Ga", 0.8333, 0.5, 0.1614], ["Ga", 0.0, 0.8333, 0.1614], ["Ga", 1.0, 0.3333, 0.1614], ["N", 0.0, 0.5, 0.1747], ["N", 0.1667, 0.8333, 0.1747], ["N", 0.0, 0.0, 0.1747], ["N", 0.1667, 0.3333, 0.1747], ["N", 0.3333, 0.6667, 0.1747], ["N", 0.3333, 0.1667, 0.1747], ["N", 0.5, 0.5, 0.1747], ["N", 0.6667, 0.8333, 0.1747], ["N", 0.5, 0.0, 0.1747], ["N", 0.6667, 0.3333, 0.1747], ["N", 0.8333, 0.6667, 0.1747], ["N", 0.8333, 0.1667, 0.1747], ["Ga", 0.0, 0.5, 0.2152], ["Ga", 0.1667, 0.8333, 0.2152], ["Ga", 0.0, 0.0, 0.2152], ["Ga", 0.1667, 0.3333, 0.2152], ["Ga", 0.3333, 0.6667, 0.2152], ["Ga", 0.3333, 0.1667, 0.2152], ["Ga", 0.5, 0.5, 0.2152], ["Ga", 0.6667, 0.8333, 0.2152], ["Ga", 0.5, 0.0, 0.2152], ["Ga", 0.6667, 0.3333, 0.2152], ["Ga", 0.8333, 0.6667, 0.2152], ["Ga", 0.8333, 0.1667, 0.2152], ["N", 0.1667, 0.6667, 0.2285], ["N", 0.3333, 1.0, 0.2285], ["N", 0.1667, 0.1667, 0.2285], ["N", 0.3333, 0.5, 0.2285], ["N", 0.5, 0.8333, 0.2285], ["N", 0.5, 0.3333, 0.2285], ["N", 0.6667, 0.6667, 0.2285], ["N", 0.8333, 1.0, 0.2285], ["N", 0.6667, 0.1667, 0.2285], ["N", 0.8333, 0.5, 0.2285], ["N", 0.0, 0.8333, 0.2285], ["N", 1.0, 0.3333, 0.2285], ["H", 0.3333, 1.0, 0.2496], ["H", 0.1667, 0.1667, 0.2496], ["H", 0.3333, 0.5, 0.2496], ["H", 0.5, 0.8333, 0.2496], ["H", 0.6667, 0.6667, 0.2496], ["H", 0.6667, 0.1667, 0.2496], ["H", 0.8333, 0.5, 0.2496], ["H", 0.0, 0.8333, 0.2496], ["H", 1.0, 0.3333, 0.2496], ["La", 0.0421, 0.1027, 0.6561], ["O", 0.3175, 0.1832, 0.9088], ["Ga", 0.0603, 0.572, 0.8909], ["O", 0.8825, 0.0736, 0.8615], ["La", 0.6836, 0.5948, 0.8446], ["Ga", 0.2973, 0.4139, 0.6916], ["O", 0.226, 0.5263, 0.7674], ["O", 0.9662, 0.4726, 0.6196], ["O", 0.3459, 0.8911, 0.8204], ["O", 0.6671, 0.3287, 0.6209], ["O", 0.866, 0.1434, 0.7184], ["O", 0.143, 0.0395, 0.8153], ["O", 0.9358, 0.8742, 0.8425], ["Ga", 0.8166, 0.4933, 0.6355], ["O", 0.1606, 0.717, 0.6918], ["O", 0.3886, 0.3893, 0.7567], ["Ga", 0.9242, 0.5304, 0.8009], ["O", 0.3712, 0.0356, 0.6648], ["O", 0.9228, 0.4534, 0.7161], ["Ga", 0.9815, 0.3251, 0.6323], ["O", 0.6101, 0.7695, 0.827], ["Ga", 0.0085, 0.1735, 0.9492], ["O", 0.6138, 0.085, 0.8386], ["Ga", 0.8351, 0.5326, 0.7353], ["O", 0.537, 0.6958, 0.77], ["Ga", 0.3214, 0.1955, 0.7501], ["O", 0.0209, 0.867, 0.6675], ["O", 0.8465, 0.656, 0.6169], ["La", 0.6452, 0.9344, 0.8703], ["O", 0.7027, 0.9252, 0.9144], ["O", 0.8376, 0.1505, 0.9619], ["O", 0.8429, 0.6578, 0.9614], ["La", 0.3127, 0.2755, 0.8203], ["O", 0.6823, 0.8383, 0.9643], ["O", 0.6573, 0.4684, 0.7505], ["O", 0.7491, 0.3525, 0.8012], ["O", 0.0735, 0.926, 0.9008], ["O", 0.359, 0.5142, 0.9087], ["O", 0.0853, 0.5407, 0.8123], ["O", 0.6426, 0.8273, 0.6189], ["O", 0.7234, 0.9667, 0.7691], ["O", 0.3363, 0.6646, 0.6189], ["O", 0.5292, 0.5242, 0.6176], ["Ga", 0.0665, 0.383, 0.8285], ["Ga", 0.8484, 0.5038, 0.949], ["O", 0.885, 0.4921, 0.9123], ["O", 0.013, 0.1595, 0.912], ["Ga", 0.9677, 0.3267, 0.7049], ["O", 0.9968, 0.2957, 0.6687], ["O", 0.158, 0.4021, 0.7156], ["Ga", 0.6725, 0.9857, 0.9471], ["O", 0.3755, 0.1563, 0.9626], ["La", 0.1539, 0.6769, 0.7402], ["Ga", 0.1396, 0.1149, 0.8961], ["Ga", 0.719, 0.0472, 0.6947], ["O", 0.006, 0.51, 0.9643], ["Ga", 0.5503, 0.5664, 0.7446], ["La", 0.8377, 0.8249, 0.9298], ["O", 0.1661, 0.2198, 0.8647], ["Ga", 0.4818, 0.6507, 0.6348], ["O", 0.9419, 0.7185, 0.7234], ["Ga", 0.974, 0.7934, 0.8727], ["O", 0.5174, 0.3049, 0.6662], ["O", 0.8729, 0.856, 0.7839], ["O", 0.3397, 0.1999, 0.6203], ["O", 0.3817, 0.1247, 0.7242], ["Ga", 0.3278, 0.9623, 0.7869], ["Ga", 0.506, 0.3191, 0.9468], ["La", 0.9064, 0.9472, 0.7408], ["Ga", 0.4325, 0.3631, 0.6398], ["O", 0.5009, 0.7564, 0.6663], ["O", 0.7916, 0.7094, 0.8875], ["Ga", 0.4261, 0.0142, 0.8494], ["O", 0.8855, 0.6571, 0.8151], ["O", 0.4731, 0.4616, 0.9609], ["Ga", 0.208, 0.3704, 0.7514], ["Ga", 0.9965, 0.8183, 0.6308], ["O", 0.3148, 0.6264, 0.9633], ["Ga", 0.6873, 0.9944, 0.6383], ["O", 0.2606, 0.483, 0.8397], ["O", 0.5463, 0.4424, 0.8081], ["O", 0.1429, 0.8542, 0.7773], ["O", 0.0332, 0.6718, 0.865], ["O", 0.5777, 0.3277, 0.9118], ["La", 0.3074, 0.8114, 0.6538], ["Ga", 0.5536, 0.8711, 0.7524], ["La", 0.3205, 0.9666, 0.9238], ["O", 0.3936, 0.1593, 0.8519], ["Ga", 0.3722, 0.1646, 0.6885], ["O", 0.1418, 0.1738, 0.7522], ["O", 0.6967, 0.7375, 0.724], ["Ga", 0.6975, 0.8236, 0.7936], ["O", 0.5695, 0.8968, 0.7145], ["O", 0.9053, 0.3265, 0.8487], ["O", 0.8463, 0.5547, 0.6699], ["O", 0.5195, 0.9944, 0.9586], ["O", 0.523, 0.011, 0.621], ["O", 0.0914, 0.4206, 0.8872], ["Ga", 0.4549, 0.2851, 0.8811], ["Ga", 0.7277, 0.2707, 0.8363], ["Ga", 0.9361, 0.235, 0.8828], ["O", 0.4446, 0.5555, 0.7123], ["O", 0.9513, 0.5565, 0.7645], ["O", 0.4448, 0.4279, 0.8641], ["O", 0.1873, 0.7021, 0.915], ["O", 0.3896, 0.8537, 0.7656], ["O", 0.1539, 0.8166, 0.6187], ["Ga", 0.0131, 0.8492, 0.8058], ["O", 0.0643, 0.2313, 0.8133], ["Ga", 0.5412, 0.1638, 0.6455], ["O", 0.4183, 0.1663, 0.7815], ["Ga", 0.1738, 0.6575, 0.9508], ["La", 0.3377, 0.6674, 0.8059], ["Ga", 0.5715, 0.7362, 0.6985], ["Ga", 0.2745, 0.4302, 0.8763], ["Ga", 0.5987, 0.3557, 0.7834], ["O", 0.4352, 0.9497, 0.884], ["O", 0.6791, 0.3698, 0.8615], ["O", 0.1958, 0.8241, 0.9638], ["O", 0.3665, 0.4709, 0.657], ["Ga", 0.0152, 0.0753, 0.8372], ["O", 0.1226, 0.2978, 0.6193], ["O", 0.681, 0.3606, 0.9632], ["Ga", 0.3276, 0.4821, 0.9445], ["O", 0.0061, 0.014, 0.9618], ["O", 0.7642, 0.1927, 0.8976], ["O", 0.1672, 0.3316, 0.9622], ["Ga", 0.7364, 0.3398, 0.8957], ["O", 0.8322, 0.1514, 0.6188], ["O", 0.9868, 0.9676, 0.6167], ["O", 0.7915, 0.9738, 0.6688], ["O", 0.6567, 0.1115, 0.6661], ["Ga", 0.987, 0.7059, 0.6869], ["O", 0.241, 0.2245, 0.6873]]}, "structure_after_r2scan": {"lattice_angstrom": [[9.567, 5.524, 0.0], [-9.567, 5.524, 0.0], [0.0, 0.0, 48.267]], "sites_fractional": [["Ga", 0.9964, 0.501, 0.58], ["Ga", 0.1662, 0.8338, 0.5808], ["Ga", 0.9993, 0.001, 0.5794], ["Ga", 0.1625, 0.3308, 0.5823], ["Ga", 0.3307, 0.6674, 0.5813], ["Ga", 0.3345, 0.173, 0.5829], ["Ga", 0.5024, 0.5042, 0.5797], ["Ga", 0.664, 0.8357, 0.5813], ["Ga", 0.4991, 0.0008, 0.5823], ["Ga", 0.664, 0.3319, 0.5815], ["Ga", 0.8311, 0.6676, 0.5786], ["Ga", 0.8311, 0.165, 0.5804], ["N", 0.164, 0.6661, 0.5678], ["N", 0.3335, 0.004, 0.5693], ["N", 0.1676, 0.1684, 0.5681], ["N", 0.3302, 0.4985, 0.5685], ["N", 0.497, 0.8352, 0.5676], ["N", 0.5014, 0.3365, 0.5677], ["N", 0.6669, 0.672, 0.5671], ["N", 0.8313, 0.9998, 0.5675], ["N", 0.665, 0.1669, 0.5681], ["N", 0.8291, 0.4984, 0.5674], ["N", 0.0002, 0.8338, 0.5669], ["N", 0.9975, 0.3339, 0.5679], ["Ga", 0.1667, 0.6667, 0.5275], ["Ga", 0.3339, 0.0011, 0.5283], ["Ga", 0.1677, 0.1675, 0.5278], ["Ga", 0.3323, 0.4995, 0.5279], ["Ga", 0.4996, 0.834, 0.5277], ["Ga", 0.5002, 0.3334, 0.5276], ["Ga", 0.6666, 0.6679, 0.527], ["Ga", 0.8327, 0.9996, 0.5273], ["Ga", 0.6662, 0.1665, 0.5277], ["Ga", 0.8324, 0.4991, 0.5272], ["Ga", 0.0006, 0.8336, 0.527], ["Ga", 0.0, 0.3332, 0.5276], ["N", 0.0, 0.5, 0.5142], ["N", 0.1667, 0.8333, 0.5142], ["N", 0.0, 0.0, 0.5142], ["N", 0.1667, 0.3333, 0.5142], ["N", 0.3333, 0.6667, 0.5142], ["N", 0.3333, 0.1667, 0.5142], ["N", 0.5, 0.5, 0.5142], ["N", 0.6667, 0.8333, 0.5142], ["N", 0.5, 0.0, 0.5142], ["N", 0.6667, 0.3333, 0.5142], ["N", 0.8333, 0.6667, 0.5142], ["N", 0.8333, 0.1667, 0.5142], ["Ga", 0.0, 0.5, 0.4737], ["Ga", 0.1667, 0.8333, 0.4737], ["Ga", 0.0, 0.0, 0.4737], ["Ga", 0.1667, 0.3333, 0.4737], ["Ga", 0.3333, 0.6667, 0.4737], ["Ga", 0.3333, 0.1667, 0.4737], ["Ga", 0.5, 0.5, 0.4737], ["Ga", 0.6667, 0.8333, 0.4737], ["Ga", 0.5, 0.0, 0.4737], ["Ga", 0.6667, 0.3333, 0.4737], ["Ga", 0.8333, 0.6667, 0.4737], ["Ga", 0.8333, 0.1667, 0.4737], ["N", 0.1667, 0.6667, 0.4604], ["N", 0.3333, 1.0, 0.4604], ["N", 0.1667, 0.1667, 0.4604], ["N", 0.3333, 0.5, 0.4604], ["N", 0.5, 0.8333, 0.4604], ["N", 0.5, 0.3333, 0.4604], ["N", 0.6667, 0.6667, 0.4604], ["N", 0.8333, 1.0, 0.4604], ["N", 0.6667, 0.1667, 0.4604], ["N", 0.8333, 0.5, 0.4604], ["N", 0.0, 0.8333, 0.4604], ["N", 1.0, 0.3333, 0.4604], ["Ga", 0.1667, 0.6667, 0.4199], ["Ga", 0.3333, 1.0, 0.4199], ["Ga", 0.1667, 0.1667, 0.4199], ["Ga", 0.3333, 0.5, 0.4199], ["Ga", 0.5, 0.8333, 0.4199], ["Ga", 0.5, 0.3333, 0.4199], ["Ga", 0.6667, 0.6667, 0.4199], ["Ga", 0.8333, 1.0, 0.4199], ["Ga", 0.6667, 0.1667, 0.4199], ["Ga", 0.8333, 0.5, 0.4199], ["Ga", 0.0, 0.8333, 0.4199], ["Ga", 1.0, 0.3333, 0.4199], ["N", 0.0, 0.5, 0.4066], ["N", 0.1667, 0.8333, 0.4066], ["N", 0.0, 0.0, 0.4066], ["N", 0.1667, 0.3333, 0.4066], ["N", 0.3333, 0.6667, 0.4066], ["N", 0.3333, 0.1667, 0.4066], ["N", 0.5, 0.5, 0.4066], ["N", 0.6667, 0.8333, 0.4066], ["N", 0.5, 0.0, 0.4066], ["N", 0.6667, 0.3333, 0.4066], ["N", 0.8333, 0.6667, 0.4066], ["N", 0.8333, 0.1667, 0.4066], ["Ga", 0.0, 0.5, 0.3661], ["Ga", 0.1667, 0.8333, 0.3661], ["Ga", 0.0, 0.0, 0.3661], ["Ga", 0.1667, 0.3333, 0.3661], ["Ga", 0.3333, 0.6667, 0.3661], ["Ga", 0.3333, 0.1667, 0.3661], ["Ga", 0.5, 0.5, 0.3661], ["Ga", 0.6667, 0.8333, 0.3661], ["Ga", 0.5, 0.0, 0.3661], ["Ga", 0.6667, 0.3333, 0.3661], ["Ga", 0.8333, 0.6667, 0.3661], ["Ga", 0.8333, 0.1667, 0.3661], ["N", 0.1667, 0.6667, 0.3528], ["N", 0.3333, 1.0, 0.3528], ["N", 0.1667, 0.1667, 0.3528], ["N", 0.3333, 0.5, 0.3528], ["N", 0.5, 0.8333, 0.3528], ["N", 0.5, 0.3333, 0.3528], ["N", 0.6667, 0.6667, 0.3528], ["N", 0.8333, 1.0, 0.3528], ["N", 0.6667, 0.1667, 0.3528], ["N", 0.8333, 0.5, 0.3528], ["N", 0.0, 0.8333, 0.3528], ["N", 1.0, 0.3333, 0.3528], ["H", 0.3333, 1.0, 0.3317], ["H", 0.1667, 0.1667, 0.3317], ["H", 0.3333, 0.5, 0.3317], ["H", 0.5, 0.8333, 0.3317], ["H", 0.6667, 0.6667, 0.3317], ["H", 0.6667, 0.1667, 0.3317], ["H", 0.8333, 0.5, 0.3317], ["H", 0.0, 0.8333, 0.3317], ["H", 1.0, 0.3333, 0.3317], ["Ga", 0.0022, 0.4993, 0.0025], ["Ga", 0.1694, 0.8344, 0.001], ["Ga", 0.0008, 0.0007, 0.9993], ["Ga", 0.1687, 0.3324, 0.0016], ["Ga", 0.336, 0.6648, 0.0018], ["Ga", 0.3373, 0.1644, 0.9993], ["Ga", 0.5002, 0.4967, 0.0003], ["Ga", 0.6681, 0.8323, 0.0011], ["Ga", 0.498, 0.9981, 0.9973], ["Ga", 0.6687, 0.3339, 0.0011], ["Ga", 0.835, 0.6673, 0.9999], ["Ga", 0.8313, 0.1634, 0.0009], ["N", 0.1691, 0.6659, 0.0143], ["N", 0.3366, 0.9997, 0.0134], ["N", 0.1705, 0.1656, 0.0129], ["N", 0.3356, 0.498, 0.014], ["N", 0.5002, 0.8339, 0.0132], ["N", 0.5018, 0.3326, 0.0136], ["N", 0.6665, 0.6633, 0.0131], ["N", 0.8355, 1.0, 0.0143], ["N", 0.665, 0.1648, 0.0126], ["N", 0.8355, 0.5009, 0.0139], ["N", 0.0011, 0.8344, 0.0128], ["N", 0.9997, 0.3306, 0.0136], ["Ga", 0.1673, 0.6671, 0.0543], ["Ga", 0.3347, 0.0004, 0.0535], ["Ga", 0.1674, 0.1659, 0.0535], ["Ga", 0.334, 0.4998, 0.0543], ["Ga", 0.5002, 0.8344, 0.0535], ["Ga", 0.4998, 0.333, 0.0538], ["Ga", 0.6666, 0.666, 0.0536], ["Ga", 0.8341, 0.0001, 0.054], ["Ga", 0.6657, 0.1657, 0.0534], ["Ga", 0.8332, 0.5004, 0.0541], ["Ga", 0.0001, 0.8338, 0.0535], ["Ga", 0.9996, 0.3325, 0.0541], ["N", 0.0, 0.5, 0.0671], ["N", 0.1667, 0.8333, 0.0671], ["N", 0.0, 0.0, 0.0671], ["N", 0.1667, 0.3333, 0.0671], ["N", 0.3333, 0.6667, 0.0671], ["N", 0.3333, 0.1667, 0.0671], ["N", 0.5, 0.5, 0.0671], ["N", 0.6667, 0.8333, 0.0671], ["N", 0.5, 0.0, 0.0671], ["N", 0.6667, 0.3333, 0.0671], ["N", 0.8333, 0.6667, 0.0671], ["N", 0.8333, 0.1667, 0.0671], ["Ga", 0.0, 0.5, 0.1076], ["Ga", 0.1667, 0.8333, 0.1076], ["Ga", 0.0, 0.0, 0.1076], ["Ga", 0.1667, 0.3333, 0.1076], ["Ga", 0.3333, 0.6667, 0.1076], ["Ga", 0.3333, 0.1667, 0.1076], ["Ga", 0.5, 0.5, 0.1076], ["Ga", 0.6667, 0.8333, 0.1076], ["Ga", 0.5, 0.0, 0.1076], ["Ga", 0.6667, 0.3333, 0.1076], ["Ga", 0.8333, 0.6667, 0.1076], ["Ga", 0.8333, 0.1667, 0.1076], ["N", 0.1667, 0.6667, 0.1209], ["N", 0.3333, 1.0, 0.1209], ["N", 0.1667, 0.1667, 0.1209], ["N", 0.3333, 0.5, 0.1209], ["N", 0.5, 0.8333, 0.1209], ["N", 0.5, 0.3333, 0.1209], ["N", 0.6667, 0.6667, 0.1209], ["N", 0.8333, 1.0, 0.1209], ["N", 0.6667, 0.1667, 0.1209], ["N", 0.8333, 0.5, 0.1209], ["N", 0.0, 0.8333, 0.1209], ["N", 1.0, 0.3333, 0.1209], ["Ga", 0.1667, 0.6667, 0.1614], ["Ga", 0.3333, 1.0, 0.1614], ["Ga", 0.1667, 0.1667, 0.1614], ["Ga", 0.3333, 0.5, 0.1614], ["Ga", 0.5, 0.8333, 0.1614], ["Ga", 0.5, 0.3333, 0.1614], ["Ga", 0.6667, 0.6667, 0.1614], ["Ga", 0.8333, 1.0, 0.1614], ["Ga", 0.6667, 0.1667, 0.1614], ["Ga", 0.8333, 0.5, 0.1614], ["Ga", 0.0, 0.8333, 0.1614], ["Ga", 1.0, 0.3333, 0.1614], ["N", 0.0, 0.5, 0.1747], ["N", 0.1667, 0.8333, 0.1747], ["N", 0.0, 0.0, 0.1747], ["N", 0.1667, 0.3333, 0.1747], ["N", 0.3333, 0.6667, 0.1747], ["N", 0.3333, 0.1667, 0.1747], ["N", 0.5, 0.5, 0.1747], ["N", 0.6667, 0.8333, 0.1747], ["N", 0.5, 0.0, 0.1747], ["N", 0.6667, 0.3333, 0.1747], ["N", 0.8333, 0.6667, 0.1747], ["N", 0.8333, 0.1667, 0.1747], ["Ga", 0.0, 0.5, 0.2152], ["Ga", 0.1667, 0.8333, 0.2152], ["Ga", 0.0, 0.0, 0.2152], ["Ga", 0.1667, 0.3333, 0.2152], ["Ga", 0.3333, 0.6667, 0.2152], ["Ga", 0.3333, 0.1667, 0.2152], ["Ga", 0.5, 0.5, 0.2152], ["Ga", 0.6667, 0.8333, 0.2152], ["Ga", 0.5, 0.0, 0.2152], ["Ga", 0.6667, 0.3333, 0.2152], ["Ga", 0.8333, 0.6667, 0.2152], ["Ga", 0.8333, 0.1667, 0.2152], ["N", 0.1667, 0.6667, 0.2285], ["N", 0.3333, 1.0, 0.2285], ["N", 0.1667, 0.1667, 0.2285], ["N", 0.3333, 0.5, 0.2285], ["N", 0.5, 0.8333, 0.2285], ["N", 0.5, 0.3333, 0.2285], ["N", 0.6667, 0.6667, 0.2285], ["N", 0.8333, 1.0, 0.2285], ["N", 0.6667, 0.1667, 0.2285], ["N", 0.8333, 0.5, 0.2285], ["N", 0.0, 0.8333, 0.2285], ["N", 1.0, 0.3333, 0.2285], ["H", 0.3333, 1.0, 0.2496], ["H", 0.1667, 0.1667, 0.2496], ["H", 0.3333, 0.5, 0.2496], ["H", 0.5, 0.8333, 0.2496], ["H", 0.6667, 0.6667, 0.2496], ["H", 0.6667, 0.1667, 0.2496], ["H", 0.8333, 0.5, 0.2496], ["H", 0.0, 0.8333, 0.2496], ["H", 1.0, 0.3333, 0.2496], ["La", 0.0239, 0.1024, 0.6578], ["O", 0.3141, 0.1967, 0.9083], ["Ga", 0.0591, 0.5921, 0.8905], ["O", 0.8754, 0.1009, 0.8603], ["La", 0.6701, 0.6168, 0.8444], ["Ga", 0.293, 0.4292, 0.6917], ["O", 0.216, 0.5543, 0.7672], ["O", 0.9657, 0.4775, 0.6188], ["O", 0.3339, 0.916, 0.8201], ["O", 0.667, 0.3358, 0.6207], ["O", 0.8585, 0.1606, 0.718], ["O", 0.1347, 0.0691, 0.8133], ["O", 0.9394, 0.9055, 0.8437], ["Ga", 0.8165, 0.4986, 0.6349], ["O", 0.1564, 0.7317, 0.6924], ["O", 0.3782, 0.4144, 0.7574], ["Ga", 0.9145, 0.5565, 0.8019], ["O", 0.3643, 0.0461, 0.666], ["O", 0.9136, 0.4631, 0.7188], ["Ga", 0.9822, 0.3324, 0.6324], ["O", 0.5961, 0.7933, 0.8283], ["Ga", 0.0007, 0.1774, 0.9489], ["O", 0.6058, 0.1091, 0.8376], ["Ga", 0.8232, 0.5462, 0.7356], ["O", 0.5241, 0.7204, 0.7706], ["Ga", 0.3113, 0.2213, 0.7506], ["O", 0.0099, 0.8726, 0.6673], ["O", 0.8456, 0.6623, 0.6168], ["La", 0.6418, 0.9631, 0.8696], ["O", 0.6985, 0.9351, 0.9137], ["O", 0.8303, 0.1525, 0.962], ["O", 0.8387, 0.6633, 0.9614], ["La", 0.3074, 0.3028, 0.8199], ["O", 0.6749, 0.8401, 0.9639], ["O", 0.6448, 0.4858, 0.7502], ["O", 0.7408, 0.3774, 0.8011], ["O", 0.0682, 0.9422, 0.901], ["O", 0.3455, 0.504, 0.9098], ["O", 0.0763, 0.5663, 0.8125], ["O", 0.6409, 0.837, 0.6192], ["O", 0.7066, 0.9928, 0.7707], ["O", 0.3344, 0.6749, 0.619], ["O", 0.5247, 0.5326, 0.6177], ["Ga", 0.0587, 0.4098, 0.8289], ["Ga", 0.8454, 0.5102, 0.9486], ["O", 0.8837, 0.5118, 0.9116], ["O", 0.0082, 0.1765, 0.9117], ["Ga", 0.9636, 0.3456, 0.7048], ["O", 0.9918, 0.3071, 0.669], ["O", 0.154, 0.4212, 0.715], ["Ga", 0.6651, 0.9878, 0.9469], ["O", 0.3735, 0.1625, 0.9621], ["La", 0.1417, 0.7029, 0.7415], ["Ga", 0.1355, 0.1316, 0.8961], ["Ga", 0.7091, 0.0665, 0.6946], ["O", 0.0034, 0.5157, 0.9637], ["Ga", 0.5431, 0.5906, 0.7454], ["La", 0.8292, 0.8276, 0.9289], ["O", 0.1596, 0.2377, 0.8648], ["Ga", 0.4793, 0.6619, 0.6354], ["O", 0.929, 0.7269, 0.722], ["Ga", 0.9736, 0.813, 0.8718], ["O", 0.5123, 0.318, 0.6669], ["O", 0.8572, 0.8799, 0.7859], ["O", 0.3639, 0.2102, 0.6203], ["O", 0.3664, 0.1433, 0.7251], ["Ga", 0.3156, 0.9879, 0.7867], ["Ga", 0.5024, 0.3262, 0.9464], ["La", 0.8981, 0.9837, 0.7436], ["Ga", 0.4274, 0.3743, 0.6404], ["O", 0.4977, 0.772, 0.6664], ["O", 0.7915, 0.7204, 0.8866], ["Ga", 0.4188, 0.0391, 0.8487], ["O", 0.8787, 0.6836, 0.8171], ["O", 0.4672, 0.4647, 0.9615], ["Ga", 0.2001, 0.3987, 0.7517], ["Ga", 0.995, 0.8254, 0.6308], ["O", 0.3103, 0.629, 0.9635], ["Ga", 0.6781, 0.0047, 0.6387], ["O", 0.2539, 0.5071, 0.8401], ["O", 0.5407, 0.4711, 0.8073], ["O", 0.1303, 0.88, 0.7772], ["O", 0.0473, 0.7032, 0.8651], ["O", 0.5757, 0.3515, 0.9114], ["La", 0.3037, 0.822, 0.6549], ["Ga", 0.5401, 0.8944, 0.7528], ["La", 0.3115, 0.976, 0.9231], ["O", 0.3873, 0.184, 0.851], ["Ga", 0.3654, 0.1787, 0.6889], ["O", 0.1318, 0.2007, 0.7523], ["O", 0.69, 0.7639, 0.7261], ["Ga", 0.6816, 0.8481, 0.7946], ["O", 0.5599, 0.9172, 0.7148], ["O", 0.8974, 0.3541, 0.8493], ["O", 0.8527, 0.5555, 0.6694], ["O", 0.5123, 0.9952, 0.9588], ["O", 0.5168, 0.0183, 0.6209], ["O", 0.0868, 0.4388, 0.887], ["Ga", 0.4499, 0.3061, 0.8809], ["Ga", 0.7211, 0.2946, 0.8357], ["Ga", 0.9303, 0.2557, 0.8832], ["O", 0.4428, 0.5734, 0.7118], ["O", 0.9379, 0.5874, 0.7656], ["O", 0.4369, 0.4476, 0.8636], ["O", 0.1926, 0.7138, 0.9148], ["O", 0.3766, 0.8792, 0.7654], ["O", 0.1519, 0.8223, 0.619], ["Ga", 0.0037, 0.8756, 0.8062], ["O", 0.0582, 0.2602, 0.8135], ["Ga", 0.5273, 0.1745, 0.6445], ["O", 0.4094, 0.1922, 0.7817], ["Ga", 0.1729, 0.664, 0.9504], ["La", 0.3261, 0.6939, 0.8067], ["Ga", 0.5677, 0.7577, 0.6993], ["Ga", 0.2649, 0.4444, 0.8761], ["Ga", 0.5904, 0.3787, 0.7834], ["O", 0.4288, 0.9737, 0.8833], ["O", 0.6704, 0.392, 0.861], ["O", 0.191, 0.8281, 0.9637], ["O", 0.3634, 0.4846, 0.6571], ["Ga", 0.012, 0.1034, 0.837], ["O", 0.1232, 0.3034, 0.6197], ["O", 0.6779, 0.3654, 0.9627], ["Ga", 0.3195, 0.4817, 0.9455], ["O", 0.9997, 0.0181, 0.9613], ["O", 0.7577, 0.2132, 0.8976], ["O", 0.1598, 0.3326, 0.9628], ["Ga", 0.7327, 0.3624, 0.8944], ["O", 0.8326, 0.1562, 0.6192], ["O", 0.9937, 0.9795, 0.617], ["O", 0.779, 0.984, 0.67], ["O", 0.6503, 0.1278, 0.6652], ["Ga", 0.9803, 0.7136, 0.6867], ["O", 0.2333, 0.2384, 0.6861]]}, "definitions": "The barrier for holes is the channel's valence edge less the insulator's, and that for electrons is the insulator's conduction edge less the channel's. By our own rule, the glass's valence edge passes over one filled level for every 20 anions, which in oxides usually puts it 0.2 to 0.7 eV under the highest, and with nitrogen can put it further. Its conduction edge passes over up to as many empty levels that are spread over fewer than ten atoms.", "run_times": ["r²SCAN and HSE06 on the channel's crystal (4 atoms): 11 s on 16 vCPUs (Intel Xeon).", "melt, quench and vibrations of the glass with PET-MAD, 6 runs (115 atoms): 2,805 to 3,115 s each on 4 vCPUs (AMD EPYC).", "r²SCAN relaxation of the glass in the DFT code, 6 runs (115 atoms): 160 to 260 s each on 16 vCPUs (AMD EPYC, Intel Xeon).", "levels of the glass in the DFT code, once with HSE06 and twice with dielectric-dependent PBE0, 6 runs (115 atoms): 448 to 508 s each on 16 vCPUs (AMD EPYC).", "melt and quench of the insulator on the channel with PET-MAD, 10 runs (302 atoms): 1,049 to 3,264 s each on 16 vCPUs (AMD EPYC, Intel Xeon).", "r²SCAN relaxation of the stack in the DFT code, 10 runs (392 atoms): 477 to 1,492 s each on 16 vCPUs (AMD EPYC, Intel Xeon)."]}